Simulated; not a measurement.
{"formula": "RbTl2NpCl8", "space_group": "P2/m", "property": "Bader charges", "method": {"name": "r²SCAN+rVV10, with Bader's analysis of the density", "program": "our DFT code", "known_error": "In our tests on over 100 crystals, our DFT code's and VASP's mean charges of an element differed by 0.01 e in the median, and by about 0.3 e at most, in perchlorates, where our DFT code's match a calculation with all the electrons."}, "notes": ["A Bader charge is not an oxidation state: in a salt it's usually smaller, and in an alloy it also counts how the atoms share the space.", "Our own script averages the atoms' charges, and gives any maximum of the density on a bond between two like atoms of a non-metal or metalloid to those atoms.", "Electrons between the atoms, as in an electride, count as an atom's unless the density has a maximum there.", "The values leave out spin–orbit coupling.", "The remaining notes are on the crystal's structure and ground state.", "A partly filled 5f shell has several states in r²SCAN, and a calculation can end in one that is up to 0.1 eV per atom above the lowest, with another gap and another ranking of the magnetic orders.", "The ground state's moments on neptunium are the spins alone, without the orbital moments that spin–orbit coupling brings. The real moments on neptunium, and their order, may be quite different, or they may vanish.", "r²SCAN+rVV10 can give a metal moments that are too large, or that the real one lacks, and can choose the wrong order."], "caution": "The crystal's structure or ground state is in some doubt; see the notes after the results.", "structure": {"cell": {"a": 5.797, "b": 9.474, "c": 7.16, "beta": 109.31}, "sites": [["Rb", "1a", 0, 0, 0], ["Tl", "2l", 0.5, 0.2361, 0.5], ["Np", "1b", 0, 0.5, 0], ["Cl", "2m", 0.5824, 0, 0.2815], ["Cl", "2n", 0.4547, 0.5, 0.2236], ["Cl", "4o", 0.0432, 0.2977, 0.7663]], "relaxed_in": "r²SCAN+rVV10", "starting_structure": "a calculated one from the Alexandria database"}, "values": {"mean_charges_e": {"Rb": 0.88, "Tl": 0.87, "Np": 2.33, "Cl": -0.62}, "mean_basin_volumes_Å3": {"Rb": 28.3, "Tl": 28.7, "Np": 18.2, "Cl": 32.1}}, "ground_state": {"method": "r²SCAN+rVV10", "program": "our DFT code", "energy_above_hull_meV_per_atom": 110, "magnetic_order": "ferromagnetic", "kind_of_order_is_decided_in_this_method": false}, "notes_on_the_results": {"notes": ["The basins leave out 3% of the cell, where the density is under 0.001 electrons per bohr³.", "The remaining notes are on the crystal's structure and ground state.", "The crystal's relaxation moved far from the starting structure.", "The crystal's strongest bonds, judged by their lengths, formed layers before its relaxation, and now form a three-dimensional network.", "The magnetic order is undecided, since the lowest states are too close to rank with confidence.", "r²SCAN puts the filled 5f levels of neptunium too high and the empty ones too low, which can close a gap, and then makes its magnetic order unreliable. Such salts are usually insulators, so the real crystal may well have a gap."]}, "run_times": {"this_property": ["Our DFT code, r²SCAN+rVV10 single point with Bader charges (12 atoms, 252 k-points, spin-polarised): 6.3 min on 16 vCPUs (Intel Xeon)."]}}